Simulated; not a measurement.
{"formula": "SmHoO2Se", "space_group": "P2_1/m", "property": "relaxed structure and formation energy", "method": {"name": "r²SCAN", "program": "our DFT code", "known_error": "On compounds of trivalent lanthanides with 4f in the core in our tests, it missed measured volumes by 1.5% and five formation enthalpies by 0.1 eV per atom on average. Its competing phases and elements may have used any of our builds. Put on one zero, their energies agreed within 0.13 meV per atom in nine of ten, but about one magnetic run in fifty ended in another state."}, "notes": ["A learned potential took the relaxation's first steps, and DFT finished it. No distortion of lower symmetry was looked for, except any that an order of spins or orbitals brings, so the crystal may be unstable against one.", "The hull is built from a list of measured and predicted phases of these elements, in the same method. Most of those were relaxed by a learned potential and then loosely by DFT, which in a few left the potential's cell as it was.", "A label such as O1 counts that element's sites, in the structure's order.", "Our list of phases has no other structure of this formula, so none was compared.", "Sm and Ho are calculated as trivalent, with their 4f electrons held in the core, so those moments and levels are left out. Their PAW files are pslibrary's, regenerated with an added f projector that was set by agreement with VASP.", "Holding 4f in the core leaves false steps in formation energy from one lanthanide to the next. In our tests against measurement, and relative to La₂O₃, the sesquioxides in plain r²SCAN are bound too weakly by 0.4 eV for each Pr, 0.25 for Nd and 0.1 for Sm, and too strongly by up to 0.1 for Tb to Er and 0.2 for Tm. Gd's and Lu's, with 4f in the valence, are 0.15 and 0.2 too weak on that scale. The steps are smaller in alloys. The energy above the hull mostly cancels these steps. A frozen 4f shell overstates the lanthanides' contraction. In our r²SCAN tests against measured cells, insulators' volumes were typically 2% too large with Pr or Nd and 1 to 2% too small with Dy to Tm, against 0.5% too large with Y, La or Lu. Sm's empty 4f level may really lie below the conduction band, and narrow the gap.", "The gap in r²SCAN is usually too narrow, unless a real 4f level lies inside it."], "values": {"formation_energy_eV_per_atom": -3.414, "energy_above_hull_meV_per_atom": 9, "band_gap_eV": 3.07, "gap_is_direct": false, "least_direct_gap_eV": 3.38, "density_g_per_cm3": 7.43, "volume_Å3_per_atom": 19.05, "magnetic_order_without_4f_moments": "none", "dimensions_of_bonding": 3, "is_polar": false, "nearest_neighbours_Å": {"Ho–O": 2.19, "Sm–O": 2.27, "Ho–Se": 2.95}, "neighbours": {"Sm": "4 O (2 at 2.27, 1 at 2.31 and 1 at 2.34 Å) and 3 Se (1 at 3.01 and 2 at 3.22 Å) [1 more Se at 3.97 Å]", "Ho": "4 O (1 at 2.19, 1 at 2.20 and 2 at 2.24 Å) and 3 Se (1 at 2.95 and 2 at 3.26 Å)", "O1": "1 Ho at 2.19 Å and 3 Sm (2 at 2.27 and 1 at 2.31 Å)", "O2": "3 Ho (1 at 2.20 and 2 at 2.24 Å) and 1 Sm at 2.34 Å", "Se": "3 Ho (1 at 2.95 and 2 at 3.26 Å) and 3 Sm (1 at 3.01 and 2 at 3.22 Å)"}, "shortest_distances_of_other_pairs_Å": {"Ho–Ho": 3.52, "Sm–Ho": 3.57, "Sm–Sm": 3.59}, "lowest_mixture_of_other_formulas": [{"formula": "Ho2O2Se", "space_group": "P-3m1", "share_of_atoms": 0.5, "formation_energy_eV_per_atom": -3.475, "structure_is_from": "the Materials Project"}, {"formula": "Sm2O2Se", "space_group": "P-3m1", "share_of_atoms": 0.5, "formation_energy_eV_per_atom": -3.37, "structure_is_from": "the Materials Project"}], "energy_above_that_mixture_meV_per_atom": 9}, "structure": {"cell": {"a": 6.516, "b": 4.024, "c": 7.626, "beta": 107.74}, "sites": [["Sm", "2e", 0.1871, 0.25, 0.4268], ["Ho", "2e", 0.1731, 0.25, 0.9184], ["O", "2e", 0.9828, 0.25, 0.6274], ["O", "2e", 0.9855, 0.25, 0.1146], ["Se", "2e", 0.5471, 0.25, 0.2552]], "relaxed_in": "r²SCAN", "before_relaxation": {"source": "a calculated one from the Alexandria database", "space_group": "P2_1/m", "cell": {"a": 6.558, "b": 4.052, "c": 7.676, "beta": 107.74}, "sites": [["Sm", "2e", 0.187, 0.25, 0.4269], ["Ho", "2e", 0.173, 0.25, 0.9182], ["O", "2e", 0.9824, 0.25, 0.627], ["O", "2e", 0.9859, 0.25, 0.115], ["Se", "2e", 0.5466, 0.25, 0.2553]]}}, "notes_on_the_results": {"notes": ["Through its 4 O and 3 Se, Sm shares a face with 1 Ho, edges with 6 Sm and 3 Ho, and corners with 6 Ho. Through its 4 O and 3 Se, Ho shares a face with 1 Sm, edges with 3 Sm and 6 Ho, and corners with 6 Sm.", "The formation energy is relative to rhombohedral Sm, hcp Ho (taken without spin, though weak 5d moments would lower that metal by about 20 meV per atom in r²SCAN with 4f frozen), O₂ molecules and trigonal Se.", "No moments survive from a start with parallel spins.", "The band gap is indirect, from the zone-boundary point k = (0.5, 0, −0.5) to a point near k = (0.5, 0.43, −0.5). The least direct gap lies at the zone-boundary point k = (0.5, 0, 0). Here k is in the reciprocal axes of the conventional cell."]}, "run_times": {"relaxation_and_ground_state": ["The learned potential PET-OMat, first guess at the structure, which DFT may not use (10 atoms): 9 s on 4 vCPUs (AMD EPYC).", "Our DFT code, r²SCAN single point, 2 runs (10 atoms): 21 s (50 k-points, spin-polarised) and 29 s (200 k-points) on 4 vCPUs (Intel Xeon).", "Our DFT code, r²SCAN relaxation (10 atoms, 50 k-points, 6 steps): 24 s on 4 vCPUs (Intel Xeon).", "Our DFT code, r²SCAN single point with band energies (10 atoms, 50 k-points, bands at 122 k-points): 10 s on 16 vCPUs (Intel Xeon).", "Our DFT code, r²SCAN single point with band energies, 2 runs (10 atoms, 50 k-points): 11 s (bands at 10 k-points) and 15 s (bands at 39 k-points) on 4 vCPUs (Intel Xeon).", "Together these used 9.9 vCPU-minutes."]}}